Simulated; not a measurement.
{"formula": "SrF2", "space_group": "Fm-3m", "property": "band gap", "method": {"name": "HSE06, without phonons or spin–orbit coupling, but for the values that name the coupling", "program": "dft"}, "structure": {"cell": {"a": 5.791}, "sites": [["Sr", "4a", 0, 0, 0], ["F", "8c", 0.25, 0.25, 0.25]], "relaxed_in": "r²SCAN", "starting_structure": "a calculated one from the Materials Project"}, "values": {"band_gap_eV": 9.02, "gap_type": "indirect", "valence_top_at": "X", "conduction_bottom_at": "Γ", "least_direct_gap_eV": 9.12, "least_direct_gap_at": "Γ", "band_gap_with_spin_orbit_eV": 9.02}, "ground_state": {"method": "r²SCAN", "program": "dft", "energy_above_hull_meV_per_atom": 0, "band_gap_eV": 7.6, "magnetic_order": "none"}, "notes_on_the_results": {"notes": ["Spin–orbit coupling doesn't change the gap in r²SCAN on this structure, and so is taken not to change HSE06's.", "The remaining notes are on the crystal's structure and ground state.", "The crystal's relaxation began in space group Pnma with 12 atoms in the primitive cell, and ended within 0.03 Å of the higher symmetry of space group Fm-3m."], "on_the_method": {"known_error": "In our tests on 19 halides to which it gave over 6 eV, HSE06 was 2 eV narrower than the measured gap on average."}}, "run_times": {"this_property": ["HSE06 single point with band energies (3 atoms, 5×5×5 k-mesh, bands at 4 k-points): 6 s on 16 vCPUs (AMD EPYC).", "r²SCAN+SOC single point with band energies (3 atoms, 6×6×6 k-mesh, with a search for the band edges over many further k-points): 5 s on 4 vCPUs (AMD EPYC).", "Together these used 1.9 vCPU-minutes.", "Of these, the runs added for a study of the band edges with spin–orbit coupling (methods run: r²SCAN+SOC) used 20 vCPU-seconds.", "A calculation may also rest on runs that weren't added for it."]}}